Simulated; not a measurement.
{"formula": "Ca2ScSbO6", "space_group": "P2_1/c", "property": "Bader charges", "method": {"name": "r²SCAN, with Bader's analysis of the density", "program": "our DFT code", "known_error": "In our tests on over 100 crystals, our DFT code's and VASP's mean charges of an element differed by 0.01 e in the median, and by about 0.3 e at most, in perchlorates, where our DFT code's match a calculation with all the electrons."}, "notes": ["A Bader charge is not an oxidation state: in a salt it's usually smaller, and in an alloy it also counts how the atoms share the space.", "Our own script averages the atoms' charges, and gives any maximum of the density on a bond between two like atoms of a non-metal or metalloid to those atoms.", "The values leave out spin–orbit coupling.", "The remaining notes are on the crystal's structure and ground state.", "The gap in r²SCAN is typically 20 to 30% too narrow, by our tests."], "structure": {"cell": {"a": 5.49, "b": 5.643, "c": 9.582, "beta": 124.95}, "sites": [["Ca", "4e", 0.2624, 0.05, 0.7497], ["Sc", "2a", 0, 0, 0], ["Sb", "2d", 0.5, 0, 0.5], ["O", "4e", 0.1616, 0.0329, 0.2574], ["O", "4e", 0.2581, 0.6972, 0.049], ["O", "4e", 0.3583, 0.2109, 0.0518]], "relaxed_in": "r²SCAN", "starting_structure": "a calculated one from the Materials Project"}, "values": {"mean_charges_e": {"Ca": 1.6, "Sc": 2.11, "Sb": 3.06, "O": -1.4}, "mean_basin_volumes_Å3": {"Ca": 11.6, "Sc": 8.2, "Sb": 8.7, "O": 13.6}}, "ground_state": {"method": "r²SCAN", "program": "our DFT code", "energy_above_hull_meV_per_atom": 0, "magnetic_order": "none"}, "run_times": {"this_property": ["Our DFT code, r²SCAN single point with Bader charges (20 atoms, 150 k-points): 21 s on 16 vCPUs (Intel Xeon)."]}}